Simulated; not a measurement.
{"formula": "BaAgInSe3", "space_group": "P2_1/m", "property": "orbital make-up of the electronic states", "method": {"name": "r²SCAN+rVV10, with Löwdin's projections of the states", "program": "our DFT code", "known_error": "In our tests on 61 crystals, our DFT code and VASP agreed within 0.05 eV on a centre and 1 point on a share nine times in ten, but another choice of orbitals often changes a share by 10 to 60% of itself, and typically moves a centre by 0.1 eV, or by 0.3 for an early metal's d and 0.7 for a metal's p."}, "notes": ["Our DFT code projects the states on free atoms' orbitals, made orthogonal by Löwdin's method, and our own script averages over energy, so counts and shares are approximate.", "A shell's centre is the mean energy of the middle 80% of its filled states, over all its element's atoms, and its marks are the means around their 10% and 90% points. Its count includes its share of the bonds, so a formally empty shell has one too.", "Energies are from the valence-band top, and states are counted down to −12 eV, or −17 for Ba 5p, In 5s, In 5p and Se 4p. A shell may have gaps between its marks, so its centre is a mean and needn't be a level. Weight in a distant band can pull a mark far out, and the centre too.", "The shares of the highest filled and the lowest empty state are means over any states that are degenerate with them. Those within 0.3 eV can differ, since a flatter band nearby can outweigh that state.", "The rest of the states lies in shells that aren't named, such as most elements' outer s, or in no orbital, as between the atoms. At the lowest empty state it is so large that the named shells are a poor description. Most metals' empty p shells aren't projected on, so their neighbours' counts and shares take in part of that weight.", "The empty d shell of Ba is projected on for the shares, and not for the counts.", "The d shell of Ba is wide enough to take in part of the neighbours' states, so its weight in the filled states can be too high.", "These states are calculated without spin–orbit coupling, which would split Ba 5p, In 5p and Se 4p.", "The remaining notes are on the crystal's structure and ground state.", "r²SCAN+rVV10 puts Cu's and Ag's filled d levels too high, so such a compound's gap is typically 0.6 to 1.1 eV too narrow, and can close."], "structure": {"cell": {"a": 8.337, "b": 4.254, "c": 9.335, "beta": 105.49}, "sites": [["Ag", "2e", 0.0753, 0.25, 0.086], ["Ba", "2e", 0.2097, 0.25, 0.7594], ["In", "2e", 0.6761, 0.25, 0.6462], ["Se", "2e", 0.1059, 0.25, 0.3762], ["Se", "2e", 0.5517, 0.25, 0.3511], ["Se", "2e", 0.7353, 0.25, 0.951]], "relaxed_in": "r²SCAN+rVV10", "starting_structure": "a calculated one from the Open Quantum Materials Database"}, "values": {"filled_shells": {"Ag 4d": {"electrons_per_atom": 9.8, "centre_eV": -3.88, "lower_mark_eV": -4.8, "upper_mark_eV": -1.9}, "Ba 5p": {"electrons_per_atom": 6.0, "centre_eV": -13.05, "lower_mark_eV": -13.7, "upper_mark_eV": -12.1}, "In 5s": {"electrons_per_atom": 1.0, "centre_eV": -6.02, "lower_mark_eV": -11.5, "upper_mark_eV": -3.9}, "In 5p": {"electrons_per_atom": 1.6, "centre_eV": null, "lower_mark_eV": null, "upper_mark_eV": -2.1}, "Se 4p": {"electrons_per_atom": 4.9, "centre_eV": -2.34, "lower_mark_eV": -4.9, "upper_mark_eV": -0.8}}, "shares_within_0.3_eV_of_the_valence_band_top_percent": {"Se 4p": 75, "Ag 4d": 19, "Ba 5d": 4, "the rest": 2}, "shares_within_0.3_eV_of_the_conduction_band_bottom_percent": {"In 5s": 34, "Se 4p": 29, "Ba 5d": 12, "In 5p": 1, "Ag 4d": 1, "the rest": 23}, "shares_of_the_highest_filled_state_percent": {"Se 4p": 78, "Ag 4d": 18, "Ba 5d": 3, "the rest": 1}, "shares_of_the_lowest_empty_state_percent": {"In 5s": 30, "Se 4p": 19, "Ba 5d": 3, "In 5p": 1, "the rest": 46}}, "ground_state": {"method": "r²SCAN+rVV10", "program": "our DFT code", "energy_above_hull_meV_per_atom": 53, "magnetic_order": "none"}, "notes_on_the_results": {"notes": ["Part of In 5p lies far down, among the s bands, which pull its lower mark down to −13.2 eV, and can pull its centre too, which comes out at −5.95 eV, so neither is given as a value.", "The highest energy at which Ba 5p holds most of the states is −12.72 eV, with no empty range between that and the next filled states."]}, "run_times": {"this_property": ["Our DFT code, r²SCAN+rVV10 single point with density of states, 2 runs (12 atoms, 112 k-points, 637-point k-mesh for the density of states): 46 to 48 s each on 16 vCPUs (AMD EPYC).", "Of these, the runs added for the analysis of the shells (methods run: r²SCAN+rVV10) used 12 vCPU-minutes.", "Of these, the runs added for the analysis of the band edges (methods run: r²SCAN+rVV10) used 13 vCPU-minutes.", "A calculation may also rest on runs that weren't added for it."]}}